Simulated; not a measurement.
{"series": "Capture at the (-1/-2) level of a vacancy on a group-IV site, in several hosts", "what_changes": "the host", "about": "These values are gathered from the members' own records, and the series may have further members that aren't given here. A pair of members is compared in the methods that have both. The methods disagree on it if two put it in opposite orders, each by more than any stated margin, and it's otherwise too close to tell if one is within that margin. Signs are counted likewise. A percentage is null where the mean size is within the margin. Agreement between methods doesn't show that they're right.", "quantities": [{"quantity": "the level above the valence band, in eV", "methods_and_checks": ["DFT, in supercells of 120 to 224 sites, with the screened hybrid HSE06, r²SCAN with 1/ε∞ of exact exchange (DD-r²SCAN), the middle-range hybrid HISS and plain r²SCAN. Each has its own band edges and its own curves, along the line between the two charges' minima. A small v is a vacancy. HSE06's levels passed their lab check, missing 55 measured ones, mostly in Si, Ge and GaN, by 0.13 eV on average (10% of the gap), while HISS's and r²SCAN's failed it. HSE06's differences within a host missed by 0.14 eV, nearly their own mean size, its only three in oxides were about 0.4 eV too shallow, and no gate oxide or silicon nitride was checked."], "members": [{"member": "v_Ge in germanium", "note": "Its own record has further notes.", "DD-r²SCAN": 0.34}, {"member": "v_Ge in SiGe, ordered as zinc blende (the real alloy is random)", "note": "Its own record has further notes. The search for starts, in HSE06 or r²SCAN, met a state well under its own lowest v_Ge(-1), at this charge or another, in which the host had rearranged further or another defect had formed. That state wasn't taken as a start. The search for starts, in HSE06 or r²SCAN, met a state well under its own lowest v_Ge(-2), at this charge or another, in which the host had rearranged further or another defect had formed. That state wasn't taken as a start."}, {"member": "v_Si in SiGe, ordered as zinc blende (the real alloy is random)", "note": "Its own record has further notes.", "DD-r²SCAN": 0.85, "HISS": 1.16}, {"member": "v_Si in silicon", "note": "Its own record has further notes.", "DD-r²SCAN": 0.95, "HISS": 1.27, "r²SCAN": 0.72}, {"member": "v_C in 4H-SiC", "note": "It lies on the quasi-cubic site of C. -1 is never the stable charge. Its own record has further notes.", "DD-r²SCAN": 2.9, "HISS": 3.08, "r²SCAN": 2.35}, {"member": "v_Si in 4H-SiC", "note": "It lies on the quasi-cubic site of Si. Its own record has further notes.", "DD-r²SCAN": 2.56, "HISS": 2.74, "r²SCAN": 2.0}, {"member": "v_C in diamond", "DD-r²SCAN": 4.99, "HISS": 5.34, "r²SCAN": 4.19}]}, {"quantity": "the mean of the two charges' relaxation energies, in eV", "methods_and_checks": ["DFT, in supercells of 120 to 224 sites, with the screened hybrid HSE06, r²SCAN with 1/ε∞ of exact exchange (DD-r²SCAN), the middle-range hybrid HISS and plain r²SCAN. Each has its own band edges and its own curves, along the line between the two charges' minima. A small v is a vacancy. These missed their lab check: 20 in HSE06, mostly in GaN, were too large by 0.17 eV on average (53% of their mean), as an offset and not a factor, though changes within a host were good to 28%."], "members": [{"member": "v_Ge in germanium", "note": "Its own record has further notes."}, {"member": "v_Ge in SiGe, ordered as zinc blende (the real alloy is random)", "note": "Its own record has further notes. ", "DD-r²SCAN": 0.16, "HISS": 0.22, "r²SCAN": 0.11}, {"member": "v_Si in SiGe, ordered as zinc blende (the real alloy is random)", "note": "Its own record has further notes.", "DD-r²SCAN": 0.17, "HISS": 0.18, "r²SCAN": 0.11}, {"member": "v_Si in silicon", "note": "Its own record has further notes.", "DD-r²SCAN": 0.31, "HISS": 0.35, "r²SCAN": 0.25}, {"member": "v_C in 4H-SiC", "note": "It lies on the quasi-cubic site of C. -1 is never the stable charge. Its own record has further notes.", "DD-r²SCAN": 0.69}, {"member": "v_Si in 4H-SiC", "note": "It lies on the quasi-cubic site of Si. Its own record has further notes.", "DD-r²SCAN": 0.36, "HISS": 0.42, "r²SCAN": 0.28}, {"member": "v_C in diamond"}]}, {"quantity": "the classical barrier to capturing an electron, in eV, where the level is in the gap and the curves give one under 2.5", "methods_and_checks": ["DFT, in supercells of 120 to 224 sites, with the screened hybrid HSE06, r²SCAN with 1/ε∞ of exact exchange (DD-r²SCAN), the middle-range hybrid HISS and plain r²SCAN. Each has its own band edges and its own curves, along the line between the two charges' minima. A small v is a vacancy. These missed their lab check: half of 16 in HSE06 were 0.12 to 2.3 eV where the measured activation energy is under 0.09, so a high one doesn't show that the real capture is slow."], "members": [{"member": "v_Ge in germanium", "note": "Its own record has further notes."}, {"member": "v_Ge in SiGe, ordered as zinc blende (the real alloy is random)", "note": "Its own record has further notes. ", "DD-r²SCAN": 0.04, "HISS": 0.01, "r²SCAN": 0.0}, {"member": "v_Si in SiGe, ordered as zinc blende (the real alloy is random)", "note": "Its own record has further notes. DD-r²SCAN's and HISS's rest on an extended curve.", "HISS": 0.0, "r²SCAN": 0.04}, {"member": "v_Si in silicon", "note": "Its own record has further notes.", "DD-r²SCAN": 0.08}, {"member": "v_C in 4H-SiC", "note": "It lies on the quasi-cubic site of C. -1 is never the stable charge. Its own record has further notes.", "DD-r²SCAN": 0.01, "r²SCAN": 0.07}, {"member": "v_Si in 4H-SiC", "note": "It lies on the quasi-cubic site of Si. Its own record has further notes. HSE06's, HISS's and r²SCAN's rest on an extended curve.", "r²SCAN": 0.08}, {"member": "v_C in diamond", "note": "HSE06's, DD-r²SCAN's, HISS's and r²SCAN's rest on an extended curve."}]}, {"quantity": "the classical barrier to capturing a hole, in eV, where the level is in the gap and the curves give one under 2.5", "methods_and_checks": ["DFT, in supercells of 120 to 224 sites, with the screened hybrid HSE06, r²SCAN with 1/ε∞ of exact exchange (DD-r²SCAN), the middle-range hybrid HISS and plain r²SCAN. Each has its own band edges and its own curves, along the line between the two charges' minima. A small v is a vacancy. These missed their lab check: half of 16 in HSE06 were 0.12 to 2.3 eV where the measured activation energy is under 0.09, so a high one doesn't show that the real capture is slow."], "members": [{"member": "v_Ge in germanium", "note": "Its own record has further notes. HSE06's rests on an extended curve."}, {"member": "v_Ge in SiGe, ordered as zinc blende (the real alloy is random)", "note": "Its own record has further notes. HSE06's, DD-r²SCAN's, HISS's and r²SCAN's rest on an extended curve."}, {"member": "v_Si in SiGe, ordered as zinc blende (the real alloy is random)", "note": "Its own record has further notes. HSE06's is 0.7 to 1.4, by where the extension begins. DD-r²SCAN's and r²SCAN's rest on an extended curve. In HSE06 the range of the hole's barrier includes an extension from a point at which two orbitals seem to mix, which tends to be too high."}, {"member": "v_Si in silicon", "note": "Its own record has further notes. HSE06's is not found, as the level stops moving. In HSE06 the carrier moves to other atoms on the way to the valence band, and the curves follow it."}, {"member": "v_C in 4H-SiC", "note": "It lies on the quasi-cubic site of C. -1 is never the stable charge. Its own record has further notes. HSE06's is not found, as too few points count."}, {"member": "v_Si in 4H-SiC", "note": "It lies on the quasi-cubic site of Si. Its own record has further notes. HSE06's is over 2.5."}, {"member": "v_C in diamond", "note": "HSE06's is over 2.5."}]}]}